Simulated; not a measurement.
{"formula": "CsTbSiS4", "space_group": "P2_12_12_1", "property": "dielectric response", "method": {"name": "r²SCAN perturbation theory for the field, and r²SCAN+rVV10 finite displacements for the vibrations, at 0 K", "program": "our DFT code", "known_error": "In our tests against measurements, in r²SCAN, electronic permittivities of main-group and closed-shell compounds were typically 4% too high (65 crystals), and static ones under 20 were 4% off (85, mostly measured at room temperature), but no tested crystal had 4f in the core without being an oxide."}, "notes": ["The indices and the reflectance, at normal incidence, hold well below the gap and above the vibrations, and the polarisability is by Clausius and Mossotti's relation. A single permittivity is a mean over directions, and the single index and the reflectance follow from the mean electronic permittivity. The principal indices are listed lowest first, and the birefringence is their spread.", "Tensors have x along a and y in the plane of a and b, and a Born tensor is that of the atom at its site's listed position, with a row for each direction of the field. An element's sites are numbered in the structure's order.", "The listed frequencies are harmonic, at Γ and transverse, with each degenerate set given once. Stability away from Γ wasn't calculated.", "The static permittivity is for a cell that keeps its shape, so it leaves out any part from a piezoelectric strain.", "The remaining notes are on the crystal's structure and ground state.", "Tb is calculated as trivalent, with its 4f electrons held in the core, so their moment and levels are left out. Its PAW file is pslibrary's, regenerated with an added f projector that was set by agreement with VASP.", "The gap in r²SCAN+rVV10 is usually too narrow, but the 4f levels that are left out, above all Pr's and Tb's, can really lie inside a wide gap, and make the real one narrower still."], "structure": {"cell": {"a": 6.318, "b": 6.667, "c": 17.575}, "sites": [["Cs", "4a", -0.0016, 0.01, 0.0315], ["Tb", "4a", 0.2072, 0.5177, 0.7281], ["Si", "4a", 0.2102, 0.0196, 0.3337], ["S", "4a", 0.0547, 0.5153, 0.0945], ["S", "4a", 0.0666, 0.7477, 0.8544], ["S", "4a", 0.1043, 0.246, 0.8456], ["S", "4a", 0.111, 0.0722, 0.2202]], "relaxed_in": "r²SCAN+rVV10", "starting_structure": "a measured one from the Crystallography Open Database"}, "values": {"static_permittivity": 8.89, "electronic_permittivity": 4.33, "ionic_permittivity": 4.56, "refractive_index": 2.08, "principal_refractive_indices": [1.953, 2.122, 2.163], "birefringence": 0.209, "reflectance_below_the_gap": 0.123, "electronic_polarisability_Å3_per_formula_unit": 23.2, "static_permittivity_tensor": [[11.0, 0, 0], [0, 9.34, 0], [0, 0, 6.3]], "electronic_permittivity_tensor": [[4.68, 0, 0], [0, 4.5, 0], [0, 0, 3.82]], "born_charges_e": [{"site": "Cs", "mean": 1.44, "tensor": [[1.16, -0.01, -0.02], [-0.01, 1.28, 0.04], [-0.02, 0.05, 1.89]]}, {"site": "Tb", "mean": 3.36, "tensor": [[4.27, -0.02, 0.16], [-0.08, 3.6, -0.03], [-0.09, 0.16, 2.21]]}, {"site": "Si", "mean": 2.36, "tensor": [[3.02, -0.1, 0.04], [-0.05, 2.48, -0.41], [-0.33, -0.06, 1.57]]}, {"site": "S1", "mean": -1.76, "tensor": [[-2.35, 0.07, 0.17], [0.1, -1.16, 0.02], [0.29, 0.07, -1.78]]}, {"site": "S2", "mean": -1.76, "tensor": [[-1.91, -0.05, 0.02], [-0.04, -2.09, -0.2], [-0.03, -0.06, -1.28]]}, {"site": "S3", "mean": -1.83, "tensor": [[-1.96, 0.12, -0.2], [0.11, -2.35, 0.26], [-0.13, 0.17, -1.19]]}, {"site": "S4", "mean": -1.81, "tensor": [[-2.24, -0.36, -0.22], [-0.37, -1.76, 0.39], [-0.13, 0.2, -1.43]]}], "infrared_active_frequencies_cm-1": [20, 38, 40, 41, 43, 50, 55, 55, 70, 81, 85, 86, 88, 88, 89, 103, 128, 128, 136, 147, 149, 150, 152, 153, 155, 158, 159, 168, 173, 177, 189, 193, 194, 208, 225, 225, 228, 240, 241, 253, 264, 268, 276, 279, 279, 294, 298, 301, 407, 409, 409, 501, 504, 504, 537, 544, 547, 565, 568, 571], "permittivity_that_each_adds": [0.0, 0.61, 0.0, 0.0, 0.0, 0.01, 0.06, 0.0, 0.0, 0.0, 0.01, 0.41, 0.01, 0.05, 0.0, 0.87, 0.01, 0.0, 0.08, 0.0, 0.08, 0.36, 0.04, 0.49, 0.05, 0.08, 0.03, 0.07, 0.18, 0.08, 0.06, 0.0, 0.0, 0.04, 0.0, 0.01, 0.08, 0.0, 0.0, 0.05, 0.05, 0.02, 0.04, 0.0, 0.15, 0.0, 0.03, 0.03, 0.0, 0.0, 0.0, 0.15, 0.01, 0.0, 0.01, 0.03, 0.11, 0.03, 0.0, 0.04], "other_optical_frequencies_cm-1": [25, 31, 58, 66, 83, 89, 104, 137, 147, 158, 177, 188, 207, 228, 252, 276, 293, 407, 501, 536, 563], "highest_polar_longitudinal_frequency_cm-1": 588}, "ground_state": {"method": "r²SCAN+rVV10", "program": "our DFT code", "energy_above_hull_meV_per_atom": 0, "magnetic_order_without_4f_moments": "none"}, "notes_on_the_results": {"notes": ["Of the 4.56 that the ions add to the mean permittivity, 0.87 comes from the vibration at 103 cm⁻¹ (kinetic energy 68% S and 24% Tb), 0.61 from that at 38 cm⁻¹ (69% Cs, 18% Tb and 11% S) and 0.49 from that at 153 cm⁻¹ (77% S and 17% Tb). The polar vibrations' mean frequency, weighted by what each adds and taken over inverse squares, is 81 cm⁻¹.", "The lowest optical vibration's kinetic energy is 52% Tb and 39% S, and the highest one's 63% Si and 36% S."]}, "run_times": {"this_property": ["Our DFT code, r²SCAN+rVV10 finite-difference Γ-point phonons with their ground state (28 atoms, 12 k-points): 45 min on 16 vCPUs (AMD EPYC).", "Our DFT code, r²SCAN DFPT permittivity and Born charges with their ground state (28 atoms, 12 k-points, 72-point k-mesh for the field's response in a reduced basis): 6.3 min on 16 vCPUs (AMD EPYC).", "Together these used 14 vCPU-hours."]}}